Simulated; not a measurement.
{"material": "amorphous Hf₀.₅Mg₀.₅O₀.₉₁N₀.₃₉ on InGaAs₂", "family": "amorphous insulators on silicon, germanium and other cubic channels", "design": {"channel": "InGaAs2", "host": "Hf", "guest": "Mg", "share": 0.5, "nitrogen": 0.3}, "what": "one periodic stack of amorphous Hf₀.₅Mg₀.₅O₀.₉₁N₀.₃₉ and InGaAs₂(001), with two interfaces", "formula": "Ga24Hf34In24Mg34As40N30O69", "method": "A stack is periodic, with two abrupt interfaces on InGaAs₂(001), and has no native oxide, interlayer, hydrogen or fixed charge. Both of the channel's faces end in Ga and In. The insulator has just enough extra anions to take the electrons of the faces' cut bonds. The channel is an unstrained, ordered cell of eight atoms, and not a random alloy. The insulator was melted and quenched between the faces by the learned potential PET-MAD, with every mass set to 25 u, under restraints that keep the channel whole, its back bonds free of anions, the anions apart and the film unpolarised. Then r²SCAN relaxed it for up to about eight steps at one k-point, with the channel's inner planes held, and lined up the two sides by the potentials at their atoms. The insulator's edges are medians over 6 cells of the glass alone, which PET-MAD quenched and r²SCAN relaxed. They are from PBE0 with 1/ε∞ of exact exchange, in one snapshot of PET-MAD's zero-point and 300 K vibrations. The channel's edges are HSE06's at r²SCAN's lattice, with the valence edge raised as spin–orbit coupling raises r²SCAN's. The code is our DFT code, but for the channel's lattice and spin–orbit shift and the glass's ε∞, which are VASP's.", "check_against_measurements": {"summary": "This method failed its check, against internal photoemission from one group on 12 channels and photoemission from seven groups on silicon. Between channels, a change in the insulator's conduction edge over the channel's valence edge was 0.68 eV off (root mean square), where 0.5 was allowed and predicting no change gives 0.70. A change of insulator was 0.69 eV off for electrons, against 0.64, and 0.87 for holes, against 0.92. Without silica, both were about twice as far off as predicting no change. Against internal photoemission, the conduction edges of insulators other than silica lay 0.5 eV too low on silicon, on average, and 0.5 eV too high on germanium. Barriers for holes were 0.7 eV too high on average, and Al₂O₃'s and HfO₂'s on silicon 0.9 to 2.3 eV too high. Nine of the alloy channels weren't compared, SiGe among them. The channel's gap, which the barrier for electrons subtracts, is unchecked, as are the density, the permittivity and the bonds.", "properties": {}}, "caveats": ["The potential feels no long-range field, and it sets where the ions near the interface end up, and so the interface's dipole. Melting eight pairs again in r²SCAN moved their mean barriers by up to 0.7 eV, and the standard errors leave that out.", "A stack has a gap if r²SCAN gives it over 0.3 eV at its one k-point. The others are averaged in, and the mean is unsound if they are the majority.", "By our own rule, a cell is partly crystallised if its cations' strongest Bragg peak is over half a perfect crystal's. Glassy ones have 0.15 to 0.4 of it, and some lie between.", "The hybrid's gaps of these glasses can miss those of real films by about 2 eV either way. Silica's is 9.9 eV against a measured 8.9 (Afanas'ev and Stesmans, 2000)."], "against_photoemission": "This very pair wasn't compared. In the check's HfO₂ on InGaAs₂, the insulator's conduction edge over the channel's valence edge is within 0.1 eV of one group's measured value, and the barrier for holes is 0.55 eV above what follows from that group's gap of the insulator. Nitrogen moves the valence edge, and this design may miss by another amount.", "this_stack": {"electron_barrier_ev": 2.425, "hole_barrier_ev": 1.414, "r2scan_gap_at_one_k_point_ev": 1.378}, "mean_of_all_stacks": {"electron_barrier_ev": 2.397, "hole_barrier_ev": 1.441, "percent_with_a_gap": 100.0}, "partly_crystallised": false, "strongest_bragg_peak_of_the_cations": 0.197, "mean_atom_of_the_channel_faces": {"bonds_to_insulator_anions": 2.062, "bonds_to_insulator_cations": 0.5, "bonds_along_the_face": 0.0, "share_with_under_four_bonds": 0.0}, "largest_force_left_ev_angstrom": 0.112, "quench_ps": 13.8, "structure_from_learned_potential": {"lattice_angstrom": [[11.782, 0.0, 0.0], [0.0, 11.782, 0.0], [0.0, 0.0, 32.465]], "sites_fractional": [["Ga", 0.9729, 0.9832, 0.4524], ["In", 0.2542, 0.2947, 0.4641], ["Ga", 0.9971, 0.4979, 0.4623], ["In", 0.204, 0.7394, 0.4572], ["Ga", 0.5098, 0.0479, 0.447], ["In", 0.7916, 0.3079, 0.45], ["Ga", 0.4954, 0.5174, 0.4429], ["In", 0.7104, 0.7468, 0.4567], ["As", 0.1118, 0.384, 0.4114], ["As", 0.3674, 0.1514, 0.4094], ["As", 0.1036, 0.8775, 0.4075], ["As", 0.3672, 0.6443, 0.4088], ["As", 0.6169, 0.3799, 0.405], ["As", 0.881, 0.1329, 0.4102], ["As", 0.607, 0.8901, 0.4091], ["As", 0.8764, 0.6323, 0.414], ["Ga", 0.0036, 0.2509, 0.364], ["In", 0.2499, 0.0041, 0.3643], ["Ga", 0.9926, 0.746, 0.3634], ["In", 0.2486, 0.5009, 0.3632], ["Ga", 0.4989, 0.2512, 0.3619], ["In", 0.7525, 0.0032, 0.363], ["Ga", 0.4972, 0.7556, 0.3631], ["In", 0.7558, 0.5085, 0.3625], ["As", 0.1151, 0.125, 0.3175], ["As", 0.385, 0.375, 0.3175], ["As", 0.1151, 0.625, 0.3175], ["As", 0.385, 0.875, 0.3175], ["As", 0.6151, 0.125, 0.3175], ["As", 0.885, 0.375, 0.3175], ["As", 0.6151, 0.625, 0.3175], ["As", 0.885, 0.875, 0.3175], ["Ga", 0.0, 0.0, 0.2722], ["In", 0.25, 0.25, 0.2722], ["Ga", 0.0, 0.5, 0.2722], ["In", 0.25, 0.75, 0.2722], ["Ga", 0.5, 0.0, 0.2722], ["In", 0.75, 0.25, 0.2722], ["Ga", 0.5, 0.5, 0.2722], ["In", 0.75, 0.75, 0.2722], ["As", 0.1151, 0.375, 0.2268], ["As", 0.385, 0.125, 0.2268], ["As", 0.1151, 0.875, 0.2268], ["As", 0.385, 0.625, 0.2268], ["As", 0.6151, 0.375, 0.2268], ["As", 0.885, 0.125, 0.2268], ["As", 0.6151, 0.875, 0.2268], ["As", 0.885, 0.625, 0.2268], ["Ga", 0.0, 0.25, 0.1814], ["In", 0.25, 0.0, 0.1814], ["Ga", 0.0, 0.75, 0.1814], ["In", 0.25, 0.5, 0.1814], ["Ga", 0.5, 0.25, 0.1814], ["In", 0.75, 0.0, 0.1814], ["Ga", 0.5, 0.75, 0.1814], ["In", 0.75, 0.5, 0.1814], ["As", 0.1151, 0.125, 0.1361], ["As", 0.385, 0.375, 0.1361], ["As", 0.1151, 0.625, 0.1361], ["As", 0.385, 0.875, 0.1361], ["As", 0.6151, 0.125, 0.1361], ["As", 0.885, 0.375, 0.1361], ["As", 0.6151, 0.625, 0.1361], ["As", 0.885, 0.875, 0.1361], ["Ga", 0.0073, 0.9886, 0.0889], ["In", 0.2525, 0.2465, 0.0926], ["Ga", 0.9993, 0.5005, 0.0929], ["In", 0.2532, 0.7499, 0.0882], ["Ga", 0.508, 0.9927, 0.0937], ["In", 0.7562, 0.2426, 0.0897], ["Ga", 0.5024, 0.5007, 0.0911], ["In", 0.7582, 0.7427, 0.0884], ["As", 0.1221, 0.3822, 0.0492], ["As", 0.3902, 0.1147, 0.0514], ["As", 0.1287, 0.8765, 0.0387], ["As", 0.4007, 0.627, 0.0421], ["As", 0.6236, 0.3813, 0.0465], ["As", 0.8862, 0.1057, 0.0433], ["As", 0.6163, 0.8678, 0.0449], ["As", 0.8987, 0.6158, 0.0412], ["Ga", 0.0092, 0.2497, 0.0099], ["In", 0.3127, 0.9706, 0.9977], ["Ga", 0.0204, 0.7396, 0.9937], ["In", 0.2337, 0.5322, 0.0043], ["Ga", 0.5025, 0.2456, 0.0112], ["In", 0.7076, 0.0198, 0.9975], ["Ga", 0.5157, 0.7469, 0.9909], ["In", 0.7936, 0.4554, 1.0], ["Mg", 0.8144, 0.6646, 0.7506], ["Mg", 0.4927, 0.1069, 0.5295], ["O", 0.4164, 0.5413, 0.8252], ["Mg", 0.7644, 0.0132, 0.8884], ["N", 0.0776, 0.6217, 0.4889], ["N", 0.734, 0.9847, 0.7124], ["Hf", 0.5579, 0.9582, 0.7104], ["Mg", 0.0877, 0.3655, 0.5619], ["O", 0.7343, 0.1759, 0.9113], ["Hf", 0.936, 0.5354, 0.6134], ["N", 0.7336, 0.5724, 0.8686], ["N", 0.552, 0.8017, 0.8696], ["O", 0.0348, 0.1442, 0.675], ["O", 0.7677, 0.6908, 0.518], ["O", 0.7842, 0.8875, 0.5719], ["O", 0.442, 0.9779, 0.4914], ["O", 0.7204, 0.7279, 0.7013], ["N", 0.2261, 0.8178, 0.5175], ["Mg", 0.3787, 0.6075, 0.7689], ["Hf", 0.8452, 0.8498, 0.7055], ["Mg", 0.4815, 0.3933, 0.8362], ["Mg", 0.2648, 0.256, 0.9504], ["Hf", 0.2034, 0.9454, 0.8552], ["Hf", 0.5701, 0.2149, 0.9212], ["Hf", 0.8981, 0.2052, 0.9303], ["Hf", 0.1268, 0.6029, 0.7269], ["Hf", 0.8187, 0.3373, 0.5459], ["O", 0.3435, 0.8657, 0.8801], ["Hf", 0.0438, 0.1237, 0.7406], ["Hf", 0.4082, 0.6781, 0.8611], ["N", 0.7952, 0.1881, 0.6445], ["O", 0.0054, 0.7769, 0.5527], ["O", 0.3945, 0.8498, 0.6036], ["O", 0.9329, 0.0428, 0.9153], ["Hf", 0.3217, 0.781, 0.662], ["O", 0.1431, 0.344, 0.8099], ["O", 0.6084, 0.3929, 0.7983], ["O", 0.5079, 0.7874, 0.5393], ["Hf", 0.7312, 0.3731, 0.6457], ["Mg", 0.4214, 0.0186, 0.6124], ["N", 0.3044, 0.0509, 0.5583], ["N", 0.2213, 0.3169, 0.5268], ["Hf", 0.3511, 0.1583, 0.8551], ["N", 0.3954, 0.2606, 0.8044], ["O", 0.5768, 0.1583, 0.48], ["O", 0.5379, 0.0429, 0.6571], ["Mg", 0.1194, 0.0615, 0.9314], ["Mg", 0.036, 0.4789, 0.8065], ["N", 0.9074, 0.3901, 0.4929], ["Mg", 0.8754, 0.2245, 0.8247], ["Mg", 0.7804, 0.7182, 0.5826], ["O", 0.7885, 0.0669, 0.8291], ["Hf", 0.4621, 0.6819, 0.5851], ["O", 0.816, 0.8494, 0.8809], ["Hf", 0.964, 0.1653, 0.6194], ["Mg", 0.6177, 0.8795, 0.5758], ["Hf", 0.8848, 0.4012, 0.7241], ["O", 0.3074, 0.6047, 0.5607], ["O", 0.6774, 0.3224, 0.587], ["O", 0.2435, 0.6674, 0.8843], ["O", 0.4378, 0.2946, 0.9616], ["O", 0.6361, 0.6797, 0.9577], ["O", 0.4594, 0.5755, 0.909], ["N", 0.0963, 0.5327, 0.585], ["O", 0.9162, 0.7908, 0.957], ["O", 0.8856, 0.219, 0.7356], ["Mg", 0.4284, 0.1119, 0.7719], ["Hf", 0.2743, 0.3375, 0.7646], ["N", 0.9824, 0.7208, 0.7205], ["N", 0.5812, 0.1551, 0.7347], ["Mg", 0.1538, 0.5509, 0.9167], ["Hf", 0.4989, 0.9164, 0.9118], ["O", 0.109, 0.9583, 0.7413], ["Hf", 0.244, 0.5363, 0.6224], ["Mg", 0.5664, 0.7376, 0.7711], ["O", 0.2435, 0.4417, 0.9505], ["N", 0.4041, 0.3162, 0.7194], ["O", 0.677, 0.3871, 0.5077], ["O", 0.0216, 0.0401, 0.5025], ["Hf", 0.632, 0.5414, 0.9148], ["O", 0.4148, 0.4204, 0.479], ["N", 0.2368, 0.7606, 0.7195], ["O", 0.6661, 0.9416, 0.9391], ["O", 0.5536, 0.3747, 0.8948], ["N", 0.1742, 0.1105, 0.8694], ["Hf", 0.2879, 0.2182, 0.5744], ["O", 0.9994, 0.1271, 0.7988], ["O", 0.3268, 0.1528, 0.6399], ["Mg", 0.9265, 0.7378, 0.5012], ["O", 0.8801, 0.3066, 0.9834], ["Mg", 0.3428, 0.4491, 0.5332], ["O", 0.0287, 0.4613, 0.7449], ["Hf", 0.5628, 0.3258, 0.746], ["N", 0.39, 0.6339, 0.6427], ["O", 0.6187, 0.7227, 0.6093], ["O", 0.3901, 0.0262, 0.7208], ["O", 0.5506, 0.2673, 0.6451], ["O", 0.41, 0.7499, 0.7996], ["O", 0.5254, 0.525, 0.5617], ["N", 0.8024, 0.5138, 0.5729], ["Mg", 0.7154, 0.7427, 0.8502], ["Mg", 0.722, 0.5123, 0.8064], ["O", 0.6081, 0.4963, 0.6489], ["O", 0.1792, 0.2218, 0.7308], ["O", 0.8672, 0.4058, 0.8195], ["O", 0.8685, 0.8918, 0.4838], ["O", 0.2578, 0.5051, 0.7542], ["N", 0.9978, 0.015, 0.5859], ["Mg", 0.4595, 0.8968, 0.822], ["Mg", 0.7569, 0.7932, 0.9369], ["Mg", 0.0979, 0.8425, 0.6908], ["Hf", 0.3678, 0.8946, 0.5357], ["Hf", 0.5071, 0.3738, 0.5992], ["O", 0.1373, 0.8995, 0.9167], ["O", 0.5618, 0.0328, 0.5758], ["Mg", 0.2527, 0.7848, 0.9302], ["O", 0.1447, 0.6625, 0.9673], ["O", 0.7702, 0.4552, 0.9367], ["N", 0.8765, 0.8781, 0.7698], ["Mg", 0.3906, 0.4226, 0.9199], ["Hf", 0.4467, 0.1796, 0.6829], ["O", 0.9042, 0.7005, 0.6226], ["O", 0.1538, 0.5288, 0.6722], ["Mg", 0.1016, 0.6831, 0.8495], ["O", 0.6022, 0.6003, 0.4734], ["O", 0.3317, 0.3958, 0.6083], ["Mg", 0.9335, 0.9832, 0.8232], ["N", 0.8802, 0.4453, 0.6637], ["O", 0.956, 0.9123, 0.6662], ["N", 0.0617, 0.8586, 0.8352], ["N", 0.9519, 0.2904, 0.8824], ["Hf", 0.0048, 0.8451, 0.6113], ["O", 0.4916, 0.8135, 0.6868], ["N", 0.4887, 0.0899, 0.8896], ["Mg", 0.7293, 0.9748, 0.781], ["O", 0.5712, 0.9121, 0.7736], ["O", 0.0679, 0.2068, 0.9583], ["O", 0.8067, 0.1541, 0.55], ["Mg", 0.138, 0.9943, 0.5417], ["N", 0.2909, 0.3034, 0.887], ["Hf", 0.5755, 0.6511, 0.6771], ["O", 0.9423, 0.3219, 0.5876], ["Hf", 0.8783, 0.4608, 0.8789], ["Hf", 0.6714, 0.5461, 0.5279], ["O", 0.7054, 0.6858, 0.7944], ["O", 0.7885, 0.5087, 0.7503], ["O", 0.1335, 0.2418, 0.6073], ["Hf", 0.1418, 0.6725, 0.5443], ["N", 0.4089, 0.8431, 0.9631], ["N", 0.1609, 0.8005, 0.6318], ["Mg", 0.1844, 0.2138, 0.6655], ["Mg", 0.534, 0.3098, 0.4961], ["Hf", 0.0352, 0.8133, 0.7731], ["N", 0.4548, 0.2701, 0.5543], ["O", 0.0851, 0.6467, 0.7913], ["Mg", 0.9702, 0.8739, 0.9071], ["Hf", 0.8773, 0.0022, 0.5398], ["N", 0.3277, 0.0089, 0.8106], ["N", 0.0287, 0.5365, 0.8734], ["O", 0.5164, 0.6142, 0.7319], ["Mg", 0.6658, 0.1469, 0.6021], ["O", 0.6051, 0.1572, 0.9805], ["Mg", 0.2827, 0.9196, 0.7526], ["Hf", 0.1283, 0.2783, 0.8654], ["O", 0.2667, 0.0913, 0.9569], ["O", 0.7038, 0.3348, 0.7074], ["Hf", 0.7489, 0.1552, 0.7036]]}, "structure_after_r2scan": {"lattice_angstrom": [[11.782, 0.0, 0.0], [0.0, 11.782, 0.0], [0.0, 0.0, 32.465]], "sites_fractional": [["Ga", 0.9739, 0.977, 0.4502], ["In", 0.2541, 0.2954, 0.4653], ["Ga", 0.9959, 0.4959, 0.4622], ["In", 0.2061, 0.7385, 0.4577], ["Ga", 0.5078, 0.0452, 0.447], ["In", 0.7853, 0.3073, 0.4494], ["Ga", 0.4974, 0.5158, 0.4447], ["In", 0.7125, 0.7426, 0.4584], ["As", 0.1112, 0.3816, 0.4114], ["As", 0.3658, 0.1508, 0.4095], ["As", 0.1052, 0.8721, 0.4061], ["As", 0.3697, 0.6435, 0.4096], ["As", 0.6139, 0.3783, 0.4043], ["As", 0.8808, 0.1321, 0.4104], ["As", 0.6077, 0.8864, 0.4104], ["As", 0.8754, 0.631, 0.4133], ["Ga", 0.0031, 0.2494, 0.3643], ["In", 0.2499, 0.0035, 0.3645], ["Ga", 0.9911, 0.7435, 0.3631], ["In", 0.249, 0.5006, 0.3642], ["Ga", 0.4969, 0.2496, 0.3619], ["In", 0.7516, 0.0018, 0.3639], ["Ga", 0.498, 0.7554, 0.3637], ["In", 0.7541, 0.5068, 0.3626], ["As", 0.1151, 0.125, 0.3175], ["As", 0.385, 0.375, 0.3175], ["As", 0.1151, 0.625, 0.3175], ["As", 0.385, 0.875, 0.3175], ["As", 0.6151, 0.125, 0.3175], ["As", 0.885, 0.375, 0.3175], ["As", 0.6151, 0.625, 0.3175], ["As", 0.885, 0.875, 0.3175], ["Ga", 0.0, 0.0, 0.2722], ["In", 0.25, 0.25, 0.2722], ["Ga", 0.0, 0.5, 0.2722], ["In", 0.25, 0.75, 0.2722], ["Ga", 0.5, 0.0, 0.2722], ["In", 0.75, 0.25, 0.2722], ["Ga", 0.5, 0.5, 0.2722], ["In", 0.75, 0.75, 0.2722], ["As", 0.1151, 0.375, 0.2268], ["As", 0.385, 0.125, 0.2268], ["As", 0.1151, 0.875, 0.2268], ["As", 0.385, 0.625, 0.2268], ["As", 0.6151, 0.375, 0.2268], ["As", 0.885, 0.125, 0.2268], ["As", 0.6151, 0.875, 0.2268], ["As", 0.885, 0.625, 0.2268], ["Ga", 0.0, 0.25, 0.1814], ["In", 0.25, 0.0, 0.1814], ["Ga", 0.0, 0.75, 0.1814], ["In", 0.25, 0.5, 0.1814], ["Ga", 0.5, 0.25, 0.1814], ["In", 0.75, 0.0, 0.1814], ["Ga", 0.5, 0.75, 0.1814], ["In", 0.75, 0.5, 0.1814], ["As", 0.1151, 0.125, 0.1361], ["As", 0.385, 0.375, 0.1361], ["As", 0.1151, 0.625, 0.1361], ["As", 0.385, 0.875, 0.1361], ["As", 0.6151, 0.125, 0.1361], ["As", 0.885, 0.375, 0.1361], ["As", 0.6151, 0.625, 0.1361], ["As", 0.885, 0.875, 0.1361], ["Ga", 0.0083, 0.9872, 0.0884], ["In", 0.254, 0.2447, 0.0921], ["Ga", 0.0017, 0.498, 0.0918], ["In", 0.2546, 0.7482, 0.0877], ["Ga", 0.509, 0.991, 0.0927], ["In", 0.7561, 0.2418, 0.0894], ["Ga", 0.5045, 0.4982, 0.0905], ["In", 0.7606, 0.7405, 0.0879], ["As", 0.124, 0.3783, 0.0481], ["As", 0.3882, 0.1105, 0.0506], ["As", 0.1294, 0.8739, 0.0379], ["As", 0.4018, 0.624, 0.042], ["As", 0.6228, 0.3774, 0.0451], ["As", 0.8846, 0.1028, 0.0433], ["As", 0.6176, 0.8642, 0.0447], ["As", 0.9, 0.6125, 0.0402], ["Ga", 0.0098, 0.2433, 0.0097], ["In", 0.3145, 0.9642, 0.9959], ["Ga", 0.024, 0.7346, 0.992], ["In", 0.2374, 0.5267, 0.0024], ["Ga", 0.4999, 0.2407, 0.0098], ["In", 0.7093, 0.0154, 0.9964], ["Ga", 0.5193, 0.7403, 0.9903], ["In", 0.7948, 0.45, 0.9987], ["Mg", 0.8254, 0.6501, 0.7431], ["Mg", 0.4926, 0.1059, 0.5299], ["O", 0.4223, 0.5276, 0.8264], ["Mg", 0.7697, 0.0088, 0.888], ["N", 0.0795, 0.6188, 0.4882], ["N", 0.7355, 0.9852, 0.7108], ["Hf", 0.5644, 0.9556, 0.7097], ["Mg", 0.0871, 0.3596, 0.5642], ["O", 0.7398, 0.1693, 0.9135], ["Hf", 0.9428, 0.541, 0.6143], ["N", 0.7285, 0.5646, 0.8662], ["N", 0.5611, 0.7935, 0.8699], ["O", 0.0359, 0.1382, 0.6774], ["O", 0.7759, 0.6818, 0.5181], ["O", 0.7823, 0.885, 0.5683], ["O", 0.441, 0.9755, 0.4914], ["O", 0.725, 0.7297, 0.7003], ["N", 0.2292, 0.8148, 0.5177], ["Mg", 0.3986, 0.5915, 0.7697], ["Hf", 0.8549, 0.8571, 0.7064], ["Mg", 0.49, 0.3789, 0.8334], ["Mg", 0.2562, 0.2494, 0.9489], ["Hf", 0.2133, 0.9304, 0.8553], ["Hf", 0.5738, 0.2081, 0.9216], ["Hf", 0.9053, 0.2, 0.929], ["Hf", 0.141, 0.604, 0.7292], ["Hf", 0.8193, 0.3157, 0.5428], ["O", 0.3524, 0.8499, 0.8812], ["Hf", 0.0448, 0.1154, 0.7428], ["Hf", 0.4141, 0.669, 0.8608], ["N", 0.7986, 0.1803, 0.6417], ["O", 0.0076, 0.7694, 0.5527], ["O", 0.3988, 0.8465, 0.604], ["O", 0.9408, 0.0383, 0.9116], ["Hf", 0.3291, 0.7768, 0.6619], ["O", 0.1486, 0.3531, 0.8082], ["O", 0.6113, 0.3882, 0.7935], ["O", 0.51, 0.7854, 0.539], ["Hf", 0.7486, 0.3716, 0.6394], ["Mg", 0.4182, 0.016, 0.6131], ["N", 0.3059, 0.0492, 0.5593], ["N", 0.2197, 0.3132, 0.528], ["Hf", 0.3517, 0.1478, 0.8568], ["N", 0.3886, 0.2498, 0.8061], ["O", 0.5721, 0.1579, 0.4789], ["O", 0.5415, 0.042, 0.6563], ["Mg", 0.1236, 0.0509, 0.9296], ["Mg", 0.0384, 0.4827, 0.8061], ["N", 0.902, 0.391, 0.4913], ["Mg", 0.8739, 0.2308, 0.8229], ["Mg", 0.783, 0.7181, 0.5822], ["O", 0.7978, 0.0726, 0.8295], ["Hf", 0.4663, 0.6766, 0.5838], ["O", 0.819, 0.8442, 0.8803], ["Hf", 0.9692, 0.1567, 0.6207], ["Mg", 0.6176, 0.8779, 0.576], ["Hf", 0.8923, 0.3955, 0.7224], ["O", 0.3113, 0.6005, 0.5604], ["O", 0.6792, 0.31, 0.5843], ["O", 0.2459, 0.6578, 0.8823], ["O", 0.4378, 0.2875, 0.9598], ["O", 0.6384, 0.6735, 0.9571], ["O", 0.4595, 0.5683, 0.9095], ["N", 0.1001, 0.5287, 0.5845], ["O", 0.9196, 0.7856, 0.9557], ["O", 0.8897, 0.2158, 0.7374], ["Mg", 0.4472, 0.109, 0.7748], ["Hf", 0.2795, 0.3325, 0.7649], ["N", 0.9806, 0.7294, 0.7231], ["N", 0.5903, 0.1653, 0.7326], ["Mg", 0.1527, 0.5422, 0.9145], ["Hf", 0.5045, 0.908, 0.9114], ["O", 0.1284, 0.9599, 0.7412], ["Hf", 0.2482, 0.5341, 0.6229], ["Mg", 0.5854, 0.7331, 0.767], ["O", 0.2439, 0.4355, 0.949], ["N", 0.4113, 0.3211, 0.7191], ["O", 0.6784, 0.3792, 0.5062], ["O", 0.0282, 0.0267, 0.4999], ["Hf", 0.6317, 0.5343, 0.9136], ["O", 0.4125, 0.4179, 0.4792], ["N", 0.2425, 0.7615, 0.7189], ["O", 0.6699, 0.9353, 0.9389], ["O", 0.5547, 0.3646, 0.8929], ["N", 0.1772, 0.0922, 0.8674], ["Hf", 0.2897, 0.216, 0.5759], ["O", 0.0185, 0.1486, 0.8031], ["O", 0.3268, 0.1493, 0.6418], ["Mg", 0.9318, 0.7324, 0.5006], ["O", 0.886, 0.305, 0.9816], ["Mg", 0.346, 0.4411, 0.5352], ["O", 0.0277, 0.4703, 0.7442], ["Hf", 0.5781, 0.3423, 0.7376], ["N", 0.3969, 0.6298, 0.6419], ["O", 0.6225, 0.7192, 0.6089], ["O", 0.4006, 0.029, 0.7222], ["O", 0.5506, 0.2616, 0.6448], ["O", 0.4327, 0.7353, 0.7986], ["O", 0.5328, 0.5211, 0.5614], ["N", 0.805, 0.5058, 0.5769], ["Mg", 0.7225, 0.7364, 0.8488], ["Mg", 0.7273, 0.509, 0.8036], ["O", 0.6171, 0.4894, 0.6471], ["O", 0.1806, 0.2173, 0.7321], ["O", 0.8699, 0.4078, 0.8178], ["O", 0.8699, 0.8831, 0.481], ["O", 0.2663, 0.504, 0.7537], ["N", 0.9992, 0.0124, 0.5839], ["Mg", 0.4732, 0.8848, 0.8207], ["Mg", 0.7599, 0.7878, 0.936], ["Mg", 0.1052, 0.8422, 0.6901], ["Hf", 0.3702, 0.8925, 0.5364], ["Hf", 0.5119, 0.3719, 0.6002], ["O", 0.1427, 0.8872, 0.9169], ["O", 0.5585, 0.0295, 0.5761], ["Mg", 0.2582, 0.7725, 0.9303], ["O", 0.1476, 0.6558, 0.9664], ["O", 0.7721, 0.4525, 0.9354], ["N", 0.9066, 0.927, 0.7653], ["Mg", 0.3879, 0.4113, 0.9165], ["Hf", 0.4469, 0.1788, 0.6856], ["O", 0.9054, 0.7043, 0.6232], ["O", 0.1583, 0.5343, 0.6724], ["Mg", 0.1032, 0.6831, 0.8491], ["O", 0.6077, 0.5949, 0.4743], ["O", 0.3363, 0.394, 0.6085], ["Mg", 0.9513, 0.0001, 0.8256], ["N", 0.8971, 0.4376, 0.6616], ["O", 0.963, 0.9134, 0.6652], ["N", 0.0638, 0.8573, 0.8356], ["N", 0.9561, 0.2883, 0.881], ["Hf", 0.0113, 0.8436, 0.6106], ["O", 0.498, 0.8083, 0.6876], ["N", 0.4946, 0.0829, 0.8903], ["Mg", 0.7428, 0.984, 0.7804], ["O", 0.584, 0.9123, 0.773], ["O", 0.0707, 0.1949, 0.9592], ["O", 0.8112, 0.1466, 0.5335], ["Mg", 0.1422, 0.9942, 0.5411], ["N", 0.2775, 0.2893, 0.8861], ["Hf", 0.5849, 0.6467, 0.675], ["O", 0.94, 0.3033, 0.5847], ["Hf", 0.8788, 0.46, 0.878], ["Hf", 0.6827, 0.5357, 0.5291], ["O", 0.7292, 0.6883, 0.7908], ["O", 0.7838, 0.4975, 0.7458], ["O", 0.1351, 0.2411, 0.6096], ["Hf", 0.1451, 0.6668, 0.5439], ["N", 0.4125, 0.8358, 0.9629], ["N", 0.1668, 0.797, 0.6308], ["Mg", 0.1844, 0.2093, 0.6677], ["Mg", 0.5318, 0.3076, 0.4971], ["Hf", 0.0446, 0.8234, 0.7728], ["N", 0.4541, 0.2698, 0.5544], ["O", 0.0941, 0.6495, 0.791], ["Mg", 0.9749, 0.866, 0.905], ["Hf", 0.8803, 0.995, 0.5361], ["N", 0.3397, 0.9955, 0.8115], ["N", 0.0218, 0.544, 0.8726], ["O", 0.5329, 0.599, 0.7303], ["Mg", 0.6427, 0.1376, 0.6123], ["O", 0.6041, 0.1507, 0.9811], ["Mg", 0.2935, 0.9224, 0.7526], ["Hf", 0.1228, 0.2577, 0.8576], ["O", 0.2712, 0.0841, 0.9545], ["O", 0.72, 0.3325, 0.7006], ["Hf", 0.7566, 0.1549, 0.7025]]}, "definitions": "The barrier for holes is the channel's valence edge less the insulator's, and that for electrons is the insulator's conduction edge less the channel's. By our own rule, the glass's valence edge passes over one filled level for every 20 anions, which in oxides usually puts it 0.2 to 0.7 eV under the highest, and with nitrogen can put it further. Its conduction edge passes over up to as many empty levels that are spread over fewer than ten atoms.", "run_times": ["r²SCAN and HSE06 on the channel's crystal in our DFT code (8 atoms): 279 s on 16 vCPUs (AMD EPYC).", "melt, quench and vibrations of the glass with PET-MAD, 6 runs (115 atoms): 2,309 to 3,335 s each on 4 vCPUs (AMD EPYC).", "r²SCAN relaxation of the glass in our DFT code, 6 runs (115 atoms): 183 to 632 s each on 16 vCPUs (AMD EPYC, Intel Xeon).", "levels of the glass in our DFT code, once with HSE06 and twice with dielectric-dependent PBE0, 6 runs (115 atoms): 439 to 1,338 s each on 16 vCPUs (AMD EPYC, Intel Xeon).", "melt and quench of the insulator on the channel with PET-MAD, 10 runs (255 atoms): 641 to 2,987 s each on 16 vCPUs (AMD EPYC, Intel Xeon).", "r²SCAN relaxation of the stack in our DFT code, 10 runs (255 atoms): 473 to 899 s each on 16 vCPUs (AMD EPYC, Intel Xeon)."]}